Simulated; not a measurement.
{"formula": "Fe5Pt6Zn", "space_group": "C2/m", "property": "electric field gradients and quadrupole couplings", "method": {"name": "r²SCAN", "program": "dft", "known_error": "These runs use the DFT code's usual PAW data, as the ground state did."}, "notes": ["The gradients are for atoms at rest. Vzz is the tensor's principal value of largest size. A coupling is the size of eQVzz/h, for the isotope's tabulated quadrupole moment Q (Stone, IAEA, INDC(NDS)-0833, 2021). A site's number counts its element's sites in the structure's order.", "Spin–orbit coupling is left out, which can move the gradients at and beside Pt. In our tests it moved some heavy elements' by next to nothing, and Bi's in Bi₂Se₃ by over half.", "The gradients are those of the magnetic state, whose order, uneven filling of the orbitals or slight distortion can give a site a gradient or an asymmetry that the structure's symmetry forbids. Where it makes a site's atoms differ, the largest is given. An NQR line leaves out the hyperfine field of that order, which would split it.", "The remaining notes are on the crystal's structure and ground state.", "r²SCAN puts the magnetic metals Cr, Fe and Co too low in energy beside many of their compounds, so one that has been made can seem unstable, most of all where that element is among its competing phases.", "r²SCAN can give a metal moments that are too large, or that the real one lacks, and can choose the wrong order."], "caution": "Some of these results are doubtful; see the notes after them.", "structure": {"cell": {"a": 13.252, "b": 5.553, "c": 4.573, "beta": 93.72}, "sites": [["Fe", "2a", 0, 0, 0], ["Fe", "4i", 0.1718, 0, 0.652], ["Fe", "4i", 0.3261, 0, 0.3516], ["Pt", "4h", 0, 0.2485, 0.5], ["Pt", "8j", 0.1642, 0.2493, 0.152], ["Zn", "2b", 0, 0.5, 0]], "relaxed_in": "r²SCAN", "starting_structure": "a calculated one from the Alexandria database"}, "values": {"sites": {"Fe1": {"Vzz_1e21_V_per_m2": -3.02, "asymmetry": 0.21}, "Fe2": {"Vzz_1e21_V_per_m2": -4.41, "asymmetry": 0.83}, "Fe3": {"Vzz_1e21_V_per_m2": 2.94, "asymmetry": 0.99}, "Pt1": {"Vzz_1e21_V_per_m2": 14.5, "asymmetry": 0.09, "Vzz_axis": "at 45° to its shortest bond (to Fe)"}, "Pt2": {"Vzz_1e21_V_per_m2": 9.44, "asymmetry": 0.39, "Vzz_axis": "at 40° to its shortest bond (to Zn)"}, "Zn": {"Vzz_1e21_V_per_m2": -1.57, "asymmetry": 0.48, "isotope": "67Zn", "quadrupole_coupling_size_MHz": 4.62, "highest_NQR_line_MHz": 1.33}}}, "ground_state": {"method": "r²SCAN", "program": "dft", "energy_above_hull_meV_per_atom": 12, "magnetic_order": "ferromagnetic"}, "notes_on_the_results": {"notes": ["By Löwdin's projections in the DFT code, Pt1's d orbitals hold 9.13 electrons, and dxy + dx²−y² − (dxz + dyz)/2 − dz² is −0.07, with z along the axis of Vzz; Pt2's d orbitals hold 9.09 electrons, and dxy + dx²−y² − (dxz + dyz)/2 − dz² is −0.05, with z along the axis of Vzz. These counts move charge from anions to cations, so they compare only between sites with like neighbours, and to about 0.03 electron. A positive imbalance makes Vzz more positive, but uneven p orbitals, which aren't counted, often outweigh it.", "The gradient at Pt1 and Pt2 is what is left of large parts that cancel.", "At Fe1, Fe2, Fe3 and Zn, a coarser mesh of k-points may change the gradient by up to a quarter, or by 0.04 × 10²¹ V/m² where it is small.", "We haven't compared a gradient at Pt1 and Pt2 with measurement, so the known error doesn't cover it.", "Where the asymmetry is near 1, Vzz's sign and axis say little."]}, "run_times": {"this_property": ["r²SCAN single point with electric field gradients (12 atoms, 1,188 k-points, spin-polarised): 2.5 min on 16 vCPUs (Intel Xeon).", "r²SCAN single point with electric field gradients on a coarser k-mesh as a check (12 atoms, 540 k-points, spin-polarised): 1.8 min on 16 vCPUs (Intel Xeon).", "r²SCAN single point (12 atoms, 576 k-points, spin-polarised): 87 s on 16 vCPUs (AMD EPYC).", "Together these used 91 vCPU-minutes."]}}